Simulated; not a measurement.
{"formula": "Sc6BBi2", "space_group": "Fm-3m", "property": "magnetic ground state among collinear orders", "method": {"name": "r²SCAN", "program": "dft", "known_error": "On metals with no moment on V to Ni or in an f shell in our tests, it told rightly whether a magnet has a net moment or is an antiferromagnet in 4 of 7, gave moments to 7 of 18 that have no magnetic order, and made weak magnets' moments several times too large. Its competing phases and elements may have used any of our builds. Put on one zero, their energies agreed within 0.13 meV per atom in nine of ten, but about one magnetic run in fifty ended in another state."}, "notes": ["The moments are spins alone, and a site's is that within a sphere whose radius is about 0.4 of its atom's shortest bond.", "The values with spin–orbit coupling rest on a further run, with no atom moved and the spins started along c. All the others leave it out.", "The polarisation is averaged over about 0.1 eV.", "r²SCAN can give a metal moments that are too large, or that the real one lacks, and can choose the wrong order."], "caution": "Some of these results are doubtful; see the notes after them.", "values": {"magnetic_order": "ferromagnetic", "kind_of_order_is_decided_in_this_method": true, "net_moment_μB_per_formula_unit": 4.34, "magnetisation_T": 0.25, "site_moments_μB": {"Sc": 0.33, "B": -0.16, "Bi": -0.06}, "spin_polarisation_at_fermi_level_percent": 60, "with_spin_orbit": {"sizes_of_spin_moments_μB": {"Sc": 0.32, "B": 0.15}, "net_spin_moment_μB_per_formula_unit": 4.17}, "without_it_on_the_same_k_points": {"sizes_of_spin_moments_μB": {"Sc": 0.32, "B": 0.15}, "net_spin_moment_μB_per_formula_unit": 4.12}, "list_of_orders": [{"order": "parallel spins", "energy_meV_per_magnetic_atom": 0}, {"order": "spins opposed in 2/3 of the Sc–Sc pairs at 3.30 Å (0.2 μB on Sc)", "energy_meV_per_magnetic_atom": 20}, {"order": "spins opposed in half of the Sc–Sc pairs at 3.30 Å (0.2 μB on Sc)", "energy_meV_per_magnetic_atom": 21}, {"order": "no moments", "energy_meV_per_magnetic_atom": 32}]}, "structure": {"cell": {"a": 9.262}, "sites": [["Sc", "24e", 0.2516, 0, 0], ["B", "4a", 0, 0, 0], ["Bi", "8c", 0.25, 0.25, 0.25]], "relaxed_in": "r²SCAN", "starting_structure": "a calculated one from the Alexandria database"}, "ground_state": {"method": "r²SCAN", "program": "dft", "energy_above_hull_meV_per_atom": 76}, "notes_on_the_results": {"notes": ["By their coarse meshes of k-points, the list's energies can be several meV off.", "This is the lowest state found from ten collinear starts. The list's distances and energies, per Sc, are from rougher runs with fewer k-points, on the structure relaxed from parallel spins. With the two compared states relaxed and with the full k-points, the best other state, which has no moments, lies 25 meV per Sc higher. An order that turns over less often, as with two layers up and two down, or unevenly, as with one spin in four, lies closer to parallel spins, at +18.5 meV per Sc with the full k-points, but isn't counted as the best other state. At least one more order whose period is longer than the shortest in its direction lies closer too, and isn't counted either."]}}